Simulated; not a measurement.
{"series": "Selective deposition: each precursor on a layer of SiMe₃(NMe₂) [(dimethylamino)trimethylsilane] on bare β-Mo₂N(001)", "what_changes": "the precursor", "about": "These values are gathered from the members' own records, and the series may have further members that aren't given here. A pair of members is compared in the methods that have both. The methods disagree on it if two put it in opposite orders, each by more than any stated margin, and it's otherwise too close to tell if one is within that margin. Signs are counted likewise. A percentage is null where the mean size is within the margin. Agreement between methods doesn't show that they're right.", "quantities": [{"quantity": "the whole precursor's adsorption energy on the full layer, in eV", "methods_and_checks": ["Plane-wave PAW DFT on slabs in the DFT code. Learned potentials proposed the structures, r²SCAN+rVV10 converged them, and any other method is a single point on those. Energies have no zero-point terms. Each member has the fastest of its searched reactions, by transition-state theory at 250 °C and 10 Pa, so the sort can change along the series. A product can fall back until its by-product leaves, or until a further step uses it up, which is assumed to take a second. An H atom that splits off an arriving molecule on a metal is assumed not to return. The layer is one packing in a small periodic cell, on an ideal slab, and a missing molecule repeats in every cell. A real layer has a range of gaps, and boundaries and dirt, and can spread aside to make room. A co-reactant can also change it, as by hydrolysing a silane's remaining ligands. So these numbers don't say whether a real film grows. No barrier in a layer has been checked against a measurement. Forty cases on layers were searched again, from another seed and with twice the effort. In r²SCAN+rVV10, 76 bound states moved by 0.06 eV on average (5% of the binding), and three were lower by 0.2 to 0.9 eV. 126 reactions' tops moved by 0.15 eV (13% of their mean distance from the gas's level): 12 were lower by 0.2 to 1.3 eV, and 14 higher by 0.2 to 1.0. So the fastest rate at 250 °C moved over a hundredfold on 17 of 75 faces. Both searches share their potentials and their rules for sites, and can miss the same path. These are calculated steps on ideal slabs, and no forecast of whether or where a film grows, even where the methods agree. A rule that we built on such steps called 22 of 50 published cases of selective deposition rightly (44%), where always saying “no selectivity” gets 25."], "members": [{"member": "Hf(NMe₂)₄ [tetrakis(dimethylamido)hafnium]", "r²SCAN+rVV10": -1.07, "rev-vdW-DF2": -0.89, "optB88-vdW": -1.22}, {"member": "HfCl₄ [hafnium tetrachloride]", "r²SCAN+rVV10": -2.89, "rev-vdW-DF2": -2.46, "optB88-vdW": -2.5}, {"member": "MoCl₅ [molybdenum pentachloride]", "r²SCAN+rVV10": -6.39, "rev-vdW-DF2": -5.58, "optB88-vdW": -5.61}, {"member": "MoO₂Cl₂ [dichlorodioxomolybdenum]", "r²SCAN+rVV10": -5.2, "rev-vdW-DF2": -4.59, "optB88-vdW": -4.63}, {"member": "Ru(tmm)(CO)₃ [tricarbonyl(trimethylenemethane)ruthenium]", "r²SCAN+rVV10": -2.78, "rev-vdW-DF2": -2.32, "optB88-vdW": -2.32}], "agreement": {"margin": 0.1, "all methods": {"on_each_member's_sign": {"agree": 5, "disagree": 0}, "on_each_pair's_order": {"agree": 10, "disagree": 0}}, "rev-vdW-DF2 against r²SCAN+rVV10": {"on_each_member's_sign": {"agree": 5, "disagree": 0}, "on_each_pair's_order": {"agree": 10, "disagree": 0}, "mean_difference": 0.498, "mean_absolute_difference_as_percent_of_the_mean_size": 13.6, "mean_absolute_difference_in_changes_between_members_as_percent_of_their_mean_size": 11.0}, "optB88-vdW against r²SCAN+rVV10": {"on_each_member's_sign": {"agree": 5, "disagree": 0}, "on_each_pair's_order": {"agree": 10, "disagree": 0}, "mean_difference": 0.41, "mean_absolute_difference_as_percent_of_the_mean_size": 12.8, "mean_absolute_difference_in_changes_between_members_as_percent_of_their_mean_size": 15.6}}}, {"quantity": "the energy of the fastest reaction's top on the full layer, from the reactants, in eV", "methods_and_checks": ["Plane-wave PAW DFT on slabs in the DFT code. Learned potentials proposed the structures, r²SCAN+rVV10 converged them, and any other method is a single point on those. Energies have no zero-point terms. Each member has the fastest of its searched reactions, by transition-state theory at 250 °C and 10 Pa, so the sort can change along the series. A product can fall back until its by-product leaves, or until a further step uses it up, which is assumed to take a second. An H atom that splits off an arriving molecule on a metal is assumed not to return. The layer is one packing in a small periodic cell, on an ideal slab, and a missing molecule repeats in every cell. A real layer has a range of gaps, and boundaries and dirt, and can spread aside to make room. A co-reactant can also change it, as by hydrolysing a silane's remaining ligands. So these numbers don't say whether a real film grows. No barrier in a layer has been checked against a measurement. Forty cases on layers were searched again, from another seed and with twice the effort. In r²SCAN+rVV10, 76 bound states moved by 0.06 eV on average (5% of the binding), and three were lower by 0.2 to 0.9 eV. 126 reactions' tops moved by 0.15 eV (13% of their mean distance from the gas's level): 12 were lower by 0.2 to 1.3 eV, and 14 higher by 0.2 to 1.0. So the fastest rate at 250 °C moved over a hundredfold on 17 of 75 faces. Both searches share their potentials and their rules for sites, and can miss the same path. These are calculated steps on ideal slabs, and no forecast of whether or where a film grows, even where the methods agree. A rule that we built on such steps called 22 of 50 published cases of selective deposition rightly (44%), where always saying “no selectivity” gets 25."], "members": [{"member": "Hf(NMe₂)₄ [tetrakis(dimethylamido)hafnium]", "note": "Hf(NMe₂)₄ → C₈H₂₃HfN₄* + H*, by C–H scission, on the face's metal atoms.", "r²SCAN+rVV10": -0.26, "rev-vdW-DF2": -0.08, "optB88-vdW": -0.33}, {"member": "HfCl₄ [hafnium tetrachloride]", "note": "HfCl₄ → HfCl₃* + Cl*.", "r²SCAN+rVV10": -2.3, "rev-vdW-DF2": -1.9, "optB88-vdW": -1.94}, {"member": "MoCl₅ [molybdenum pentachloride]", "note": "MoCl₅ → MoCl₄* + Cl*.", "r²SCAN+rVV10": -5.85, "rev-vdW-DF2": -5.15, "optB88-vdW": -5.27}, {"member": "MoO₂Cl₂ [dichlorodioxomolybdenum]", "note": "MoO₂Cl₂ → MoO₂Cl* + Cl*, where the product has changes beyond this equation (1 more Cl parted from the Mo). Its top is a constrained structure, and no saddle. Somewhere on its path other bonds changed too, or an inhibitor was pushed up.", "r²SCAN+rVV10": -5.01, "rev-vdW-DF2": -4.33, "optB88-vdW": -4.4}, {"member": "Ru(tmm)(CO)₃ [tricarbonyl(trimethylenemethane)ruthenium]", "note": "Ru(tmm)(CO)₃ → Ru(tmm)(CO)₂* + CO*. Its top is a constrained structure, and no saddle.", "r²SCAN+rVV10": -2.73, "rev-vdW-DF2": -2.21, "optB88-vdW": -2.23}], "agreement": {"margin": 0.1, "all methods": {"on_each_member's_sign": {"agree": 4, "disagree": 0, "too_close_to_tell": 1}, "on_each_pair's_order": {"agree": 10, "disagree": 0}}, "rev-vdW-DF2 against r²SCAN+rVV10": {"on_each_member's_sign": {"agree": 4, "disagree": 0, "too_close_to_tell": 1}, "on_each_pair's_order": {"agree": 10, "disagree": 0}, "mean_difference": 0.496, "mean_absolute_difference_as_percent_of_the_mean_size": 15.4, "mean_absolute_difference_in_changes_between_members_as_percent_of_their_mean_size": 9.5}, "optB88-vdW against r²SCAN+rVV10": {"on_each_member's_sign": {"agree": 5, "disagree": 0}, "on_each_pair's_order": {"agree": 10, "disagree": 0}, "mean_difference": 0.396, "mean_absolute_difference_as_percent_of_the_mean_size": 13.1, "mean_absolute_difference_in_changes_between_members_as_percent_of_their_mean_size": 11.4}}}, {"quantity": "the whole precursor's adsorption energy on the layer with one molecule missing, in eV", "methods_and_checks": ["Plane-wave PAW DFT on slabs in the DFT code. Learned potentials proposed the structures, r²SCAN+rVV10 converged them, and any other method is a single point on those. Energies have no zero-point terms. Each member has the fastest of its searched reactions, by transition-state theory at 250 °C and 10 Pa, so the sort can change along the series. A product can fall back until its by-product leaves, or until a further step uses it up, which is assumed to take a second. An H atom that splits off an arriving molecule on a metal is assumed not to return. The layer is one packing in a small periodic cell, on an ideal slab, and a missing molecule repeats in every cell. A real layer has a range of gaps, and boundaries and dirt, and can spread aside to make room. A co-reactant can also change it, as by hydrolysing a silane's remaining ligands. So these numbers don't say whether a real film grows. No barrier in a layer has been checked against a measurement. Forty cases on layers were searched again, from another seed and with twice the effort. In r²SCAN+rVV10, 76 bound states moved by 0.06 eV on average (5% of the binding), and three were lower by 0.2 to 0.9 eV. 126 reactions' tops moved by 0.15 eV (13% of their mean distance from the gas's level): 12 were lower by 0.2 to 1.3 eV, and 14 higher by 0.2 to 1.0. So the fastest rate at 250 °C moved over a hundredfold on 17 of 75 faces. Both searches share their potentials and their rules for sites, and can miss the same path. These are calculated steps on ideal slabs, and no forecast of whether or where a film grows, even where the methods agree. A rule that we built on such steps called 22 of 50 published cases of selective deposition rightly (44%), where always saying “no selectivity” gets 25."], "members": [{"member": "Hf(NMe₂)₄ [tetrakis(dimethylamido)hafnium]", "r²SCAN+rVV10": -3.83, "rev-vdW-DF2": -3.27, "optB88-vdW": -3.42}, {"member": "HfCl₄ [hafnium tetrachloride]", "r²SCAN+rVV10": -4.02, "rev-vdW-DF2": -3.49, "optB88-vdW": -3.51}, {"member": "MoCl₅ [molybdenum pentachloride]", "r²SCAN+rVV10": -7.2, "rev-vdW-DF2": -6.41, "optB88-vdW": -6.38}, {"member": "MoO₂Cl₂ [dichlorodioxomolybdenum]", "r²SCAN+rVV10": -5.95, "rev-vdW-DF2": -5.33, "optB88-vdW": -5.35}, {"member": "Ru(tmm)(CO)₃ [tricarbonyl(trimethylenemethane)ruthenium]", "r²SCAN+rVV10": -3.27, "rev-vdW-DF2": -2.77, "optB88-vdW": -2.77}], "agreement": {"margin": 0.1, "all methods": {"on_each_member's_sign": {"agree": 5, "disagree": 0}, "on_each_pair's_order": {"agree": 9, "disagree": 0, "too_close_to_tell": 1}}, "rev-vdW-DF2 against r²SCAN+rVV10": {"on_each_member's_sign": {"agree": 5, "disagree": 0}, "on_each_pair's_order": {"agree": 10, "disagree": 0}, "mean_difference": 0.6, "mean_absolute_difference_as_percent_of_the_mean_size": 12.4, "mean_absolute_difference_in_changes_between_members_as_percent_of_their_mean_size": 6.7}, "optB88-vdW against r²SCAN+rVV10": {"on_each_member's_sign": {"agree": 5, "disagree": 0}, "on_each_pair's_order": {"agree": 9, "disagree": 0, "too_close_to_tell": 1}, "mean_difference": 0.568, "mean_absolute_difference_as_percent_of_the_mean_size": 11.7, "mean_absolute_difference_in_changes_between_members_as_percent_of_their_mean_size": 9.2}}}, {"quantity": "the energy of the fastest reaction's top on the layer with one molecule missing, from the reactants, in eV", "methods_and_checks": ["Plane-wave PAW DFT on slabs in the DFT code. Learned potentials proposed the structures, r²SCAN+rVV10 converged them, and any other method is a single point on those. Energies have no zero-point terms. Each member has the fastest of its searched reactions, by transition-state theory at 250 °C and 10 Pa, so the sort can change along the series. A product can fall back until its by-product leaves, or until a further step uses it up, which is assumed to take a second. An H atom that splits off an arriving molecule on a metal is assumed not to return. The layer is one packing in a small periodic cell, on an ideal slab, and a missing molecule repeats in every cell. A real layer has a range of gaps, and boundaries and dirt, and can spread aside to make room. A co-reactant can also change it, as by hydrolysing a silane's remaining ligands. So these numbers don't say whether a real film grows. No barrier in a layer has been checked against a measurement. Forty cases on layers were searched again, from another seed and with twice the effort. In r²SCAN+rVV10, 76 bound states moved by 0.06 eV on average (5% of the binding), and three were lower by 0.2 to 0.9 eV. 126 reactions' tops moved by 0.15 eV (13% of their mean distance from the gas's level): 12 were lower by 0.2 to 1.3 eV, and 14 higher by 0.2 to 1.0. So the fastest rate at 250 °C moved over a hundredfold on 17 of 75 faces. Both searches share their potentials and their rules for sites, and can miss the same path. These are calculated steps on ideal slabs, and no forecast of whether or where a film grows, even where the methods agree. A rule that we built on such steps called 22 of 50 published cases of selective deposition rightly (44%), where always saying “no selectivity” gets 25."], "members": [{"member": "Hf(NMe₂)₄ [tetrakis(dimethylamido)hafnium]", "note": "Hf(NMe₂)₄ → C₈H₂₃HfN₄* + H*, by C–H scission, on the face's metal atoms.", "r²SCAN+rVV10": -3.19, "rev-vdW-DF2": -2.69, "optB88-vdW": -2.78}, {"member": "HfCl₄ [hafnium tetrachloride]", "note": "HfCl₄ → HfCl₃* + Cl*.", "r²SCAN+rVV10": -3.08, "rev-vdW-DF2": -2.59, "optB88-vdW": -2.62}, {"member": "MoCl₅ [molybdenum pentachloride]", "note": "MoCl₅ → MoCl₄* + Cl*.", "r²SCAN+rVV10": -7.1, "rev-vdW-DF2": -6.27, "optB88-vdW": -6.32}, {"member": "MoO₂Cl₂ [dichlorodioxomolybdenum]", "note": "MoO₂Cl₂ → MoO₂Cl* + Cl*.", "r²SCAN+rVV10": -5.17, "rev-vdW-DF2": -4.62, "optB88-vdW": -4.65}, {"member": "Ru(tmm)(CO)₃ [tricarbonyl(trimethylenemethane)ruthenium]", "note": "Ru(tmm)(CO)₃ → its products* (Ru–C parted). It's taken to have no barrier, which DFT didn't test."}], "agreement": {"margin": 0.1, "all methods": {"on_each_member's_sign": {"agree": 4, "disagree": 0}, "on_each_pair's_order": {"agree": 5, "disagree": 0, "too_close_to_tell": 1}}, "rev-vdW-DF2 against r²SCAN+rVV10": {"on_each_member's_sign": {"agree": 4, "disagree": 0}, "on_each_pair's_order": {"agree": 5, "disagree": 0, "too_close_to_tell": 1}, "mean_difference": 0.593, "mean_absolute_difference_as_percent_of_the_mean_size": 12.8, "mean_absolute_difference_in_changes_between_members_as_percent_of_their_mean_size": 7.6}, "optB88-vdW against r²SCAN+rVV10": {"on_each_member's_sign": {"agree": 4, "disagree": 0}, "on_each_pair's_order": {"agree": 6, "disagree": 0}, "mean_difference": 0.542, "mean_absolute_difference_as_percent_of_the_mean_size": 11.7, "mean_absolute_difference_in_changes_between_members_as_percent_of_their_mean_size": 8.3}}}]}